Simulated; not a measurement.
{"formula": "Tl6MnTaS8", "space_group": "P-43m", "property": "band gap", "method": {"name": "HSE06, without phonons or spin–orbit coupling", "program": "dft", "known_error": "In our tests on 44 magnetic insulators of 3d metals, HSE06 missed the measured gap, mostly an edge of absorption, by 0.7 eV on average, and was usually too wide."}, "notes": ["Whether the gap is direct is left open, since the calculated cell is nearly 2 copies of a smaller one, whose bands it folds together.", "Spin–orbit coupling, which is left out, may narrow or close this gap.", "In our tests on 202 insulators with thallium, it took 0.15 eV off the gap in the median, and up to 1.0.", "HSE06 can hold up moments and open a false gap in a compound that is really a metal, as many with one d electron or a mixed valence are.", "HSE06 with spin–orbit coupling isn't set up here for magnets.", "The remaining notes are on the crystal's structure and ground state.", "The ground state's two gaps alone don't show whether spin–orbit coupling has inverted the bands.", "r²SCAN+rVV10 can choose the wrong magnetic order, or give one to a crystal that really has none."], "caution": "The crystal's structure or ground state is in some doubt; see the notes after the results.", "structure": {"cell": {"a": 7.565}, "sites": [["Tl", "3c", 0, 0.5, 0.5], ["Tl", "3d", 0.5, 0, 0], ["Mn", "1a", 0, 0, 0], ["Ta", "1b", 0.5, 0.5, 0.5], ["S", "4e", 0.1612, 0.1612, 0.1612], ["S", "4e", 0.6736, 0.6736, 0.6736]], "relaxed_in": "r²SCAN+rVV10", "starting_structure": "a calculated one, made by putting other elements into a structure from the Materials Project or the Crystallography Open Database and relaxing it with the learned potential PET-OMat"}, "values": {"band_gap_eV": 0.47, "gap_type": null, "least_direct_gap_eV": null, "band_gap_with_spin_orbit_eV": null}, "ground_state": {"method": "r²SCAN+rVV10", "program": "dft", "energy_above_hull_meV_per_atom": 46, "band_gap_eV": 0.13, "band_gap_with_spin_orbit_eV": 0.06, "magnetic_order": "ferromagnetic"}, "notes_on_the_results": {"notes": ["The remaining notes are on the crystal's structure and ground state.", "The gap depends on the magnetic order: on the k-points of the final runs in r²SCAN+rVV10, an order with opposed spins at +7.1 meV per Mn has a gap about 0.9 eV wider than the given order's.", "Calculated moments can open a gap as narrow as this crystal's in one that is really a metal, as r²SCAN's do in TaSe₂, though a real gap may also be wider."]}, "run_times": {"this_property": ["HSE06 single point with band energies, 2 runs (16 atoms, 3×3×3 k-mesh, bands at 3 k-points, spin-polarised): 30 s to 1.8 min each on 16 vCPUs.", "HSE06 single point with band energies (16 atoms, 3×3×3 k-mesh, bands at 3 k-points, spin-polarised): 48 s on 32 vCPUs (Intel Xeon).", "PBEsol+U single point, 4 runs (16 atoms, 2×2×2 k-mesh, spin-polarised): 11 to 12 s each on 4 vCPUs (Intel Xeon), summing to 47 s.", "PBEsol+U search for the lowest filling of the orbitals (16 atoms, 2×2×2 k-mesh, spin-polarised, light settings): 19 s on 4 vCPUs (Intel Xeon).", "Together these used 67 vCPU-minutes."]}}